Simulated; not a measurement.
{"formula": "C10H8Cl4O6Pb", "space_group": "C2/c", "property": "point defect", "of": {"defect": "S on O's site", "site": ["O", "8f", 0.1659, 0.1355, 0.4002]}, "method": {"name": "r²SCAN+rVV10 supercell at one k-point, searched from several starting structures in PBEsol, corrected for its size, and set against HSE06's band edges", "program": "VASP 6.6.1, with our DFT code for the band edges and the permittivity, and pydefect 0.10.1 for the correction"}, "notes": ["Charges from +2 to −4 were calculated, in a supercell of 116 atoms whose images lie 12.4 Å apart. There, at one mean-value k-point, away from Γ, VASP relaxed 26 defect structures with PBEsol, and then, with r²SCAN+rVV10, the best at each charge that the defect held. A relaxation stops, often at its first step in the second functional, once it is predicted to gain under 4 meV more in the first or 8 meV in the second, and that gain is counted. One that runs out of steps may have up to 50 meV left. The size correction (after Kumagai and Oba) uses a static permittivity of 4.3 to 5.6 by axis. Of three sites it is on the one that is lowest at a charge of 0, by 0.74 and 0.77 eV in PBEsol. Its other charges were started only there, and on another site its levels may differ.", "An electron that might trap itself beside it wasn't sought. Only the nearest neighbours are listed, so longer bonds may be left out.", "The remaining notes are on the crystal's structure and ground state.", "The gap in r²SCAN+rVV10 is typically 20 to 30% too narrow, by our tests."], "caution": "Some of these results are doubtful; see the notes after them.", "structure": {"cell": {"a": 12.976, "b": 15.784, "c": 7.795, "beta": 96.84}, "sites": [["Pb", "4e", 0, 0.048, 0.25], ["H", "8f", 0.1599, 0.123, 0.5217], ["H", "8f", 0.1851, 0.4113, 0.5262], ["H", "8f", 0.1924, 0.318, 0.6547], ["H", "8f", 0.2306, 0.4174, 0.7499], ["C", "8f", 0.1323, 0.1012, 0.8732], ["C", "8f", 0.1434, 0.247, 1.0047], ["C", "8f", 0.1932, 0.1788, 0.9368], ["C", "8f", 0.1999, 0.3179, 0.0673], ["C", "8f", 0.2298, 0.3786, 0.6337], ["O", "8f", 0.1007, 0.0534, 0.9851], ["O", "8f", 0.1166, 0.0873, 0.7144], ["O", "8f", 0.1659, 0.1355, 0.4002], ["Cl", "8f", 0.0116, 0.243, 1.0107], ["Cl", "8f", 0.1372, 0.4038, 0.1435]], "relaxed_in": "r²SCAN+rVV10", "starting_structure": "a measured one from the Crystallography Open Database"}, "values": {"stable_charges": null, "transition_levels": null, "formation_energy_with_fermi_level_at_valence_band_top_eV": null, "formation_energy_with_fermi_level_in_mid_gap_eV": null}, "ground_state": {"method": "r²SCAN+rVV10", "program": "our DFT code", "energy_above_hull_meV_per_atom": 291, "magnetic_order": "none"}, "notes_on_the_results": {"notes": ["The band edges are HSE06's, by our DFT code, 4.7 eV apart. Aligned by the mean electrostatic potential, HSE06's valence-band top lies 0.55 eV below r²SCAN+rVV10's, and its conduction-band bottom 0.37 eV above r²SCAN+rVV10's, whose gap is 3.76 eV with the supercell's settings. These values leave out spin–orbit coupling, which narrows the ground state's gap by 0.07 eV. Unless it is said below, a deep level stays put while those edges move, so its depth changes by that edge's shift.", "The defect's levels aren't settled, since at a charge of +2 a run didn't finish or didn't settle, and at a charge of −3 and −4 the whole cell rearranged. Started from the same rearrangement, the perfect supercell gains nothing that matters in PBEsol, so the rearrangement is the defect's own, and reaches too far for this cell.", "The study goes on without counting those runs of the defect, so none of the numbers below is settled. That leaves no calculated state at a charge of −3 and −4, though one there may be stable. It may lie far lower, so any formation energy below may be far too high, and any charge beyond those that were calculated is a guess. As the Fermi level rises through the gap, the defect's charge goes from +1 to 0, then −1, then −2. (+1/0) lies 1.55 eV above the valence-band top and 3.12 eV below the conduction-band bottom: its hole traps itself on a single S (one with 1 C and 1 H neighbours). That comes from the closed shell's own orbital, counted from the band edge, which avoids the self-interaction that spreads such a carrier. This level moves with that edge, so HSE06's shift is no part of its depth. (0/−1) lies 4.31 eV above the valence-band top and 0.37 eV below the conduction-band bottom. (−1/−2) lies 4.37 eV above the valence-band top and 0.31 eV below the conduction-band bottom. But one of the defect's orbitals is on the border between those that move with their band edge and those that don't, which leaves its level (−1/−2) unsettled.", "At a charge of 0, it has 1 H at 1.36 Å, where O had 1 H at 0.98 Å, and lies 0.7 Å off the site, and one H atom has moved 0.9 Å away from the defect's site. At a charge of −1, with one unpaired electron and 45% of the atoms' spin on eight C, it has 1 H at 1.36 Å, where O had 1 H at 0.98 Å, and lies 0.7 Å off the site, and one H atom has moved 1.0 Å away from the defect's site. At a charge of −2, it has 1 H at 1.37 Å, where O had 1 H at 0.98 Å, and lies 0.7 Å off the site, and one H atom has moved 1.0 Å away from the defect's site. At a charge of +1 the defect has the trapped hole. 82% of its orbital is on one S. The S's bond to H, of 1.36 Å, lengthens by 0.69 Å, and its bond to C, of 1.81 Å, shortens by 0.03 Å. The S moves 0.72 Å relative to those neighbours. A bond forms between one H and one O, which close from 1.90 to 1.02 Å.", "Formation energy, not settled: 0.02 eV with the Fermi level in mid-gap (−1.53 eV at the valence-band top and −0.65 eV at the conduction-band bottom), with chemical potentials, counted from the elements at 0 K, of 0.00 eV for S and −2.08 eV for O, in equilibrium with elemental C, elemental S, solid CO₂ from the Materials Project, solid (H₃O)Cl from the Materials Project and solid (H₃O)Cl·2H₂O from the Materials Project. By these energies the crystal can't form from Cl₂, H₂ and O₂ at 1000 K and 1 bar (−1.20 eV for Cl, −0.71 eV for H and −1.10 eV for O), so, of the growths that its competing phases allow, the one that needs the least of those gases is taken, whether or not it is the best. Where the energy is below zero, the defect would form until it had moved the Fermi level. These energies put the crystal 291 meV per atom above its competing phases of other formulas, so it is taken as level with them, which narrows the chemical potentials' range or fixes them.", "At a charge of +1 the defect can capture an electron from the conduction-band bottom, which frees 3.12 eV. Its luminescence isn't settled, since its levels aren't, so these numbers are only for information. The atoms then move, by 7.5 amu^½ Å in mass-weighted distance, and give 1.43 eV to phonons, so the emission peaks at 1.69 eV. Of that relaxation, 0.26 eV is the correction for the cell's size, mostly for the ions' polarisation beyond it. The motion and its forces are only those within the cell. By the forces that set off that motion, the phonons' mean energy is 74 meV, and so the Huang–Rhys factor is 19. That makes the band 0.77 eV wide at half its height in the cold, and 0.81 eV at 300 K. The two states' parabolas cross 0.50 eV up, which is the classical barrier to capture without light. Any error in HSE06's gap passes into these energies.", "At a charge of +2 and −4 at least one starting structure didn't settle, or rearranged the whole cell, and is left out.", "These further numbers aren't settled. A state at a charge of +2 isn't counted, since this method can't put a further, loosely held hole on the same footing as the trapped first one. States at a charge of −3 and −4 aren't counted, since the whole cell rearranged. If they are counted, then by r²SCAN+rVV10's own states, at +2, +1, 0, −1, −2, −3 and −4, without the trapped one, (+2/+1) lies 0.08 eV above the valence-band top, (−2/−3) lies 0.21 eV below the conduction-band bottom and the uncounted state at a charge of −4 misses being stable by 0.81 eV.", "The remaining notes are on the crystal's structure and ground state.", "Its volume ends 5% smaller than in the measured structure from which it began."], "on_the_method": {"known_error": "This sort of defect wasn't checked systematically, but donors' levels deeper than 0.1 eV were 0.4 eV from measured ones on average, and anion vacancies' 0.6 eV; formation energies were 0.5 eV off for Schottky and Frenkel pairs, nearly all in halides, and a like calculation of neutral oxygen vacancies was 0.8 eV off."}}, "run_times": {"this_property": ["Our DFT code, r²SCAN single point, 2 runs (58 atoms): 10 s (12 k-points) and 22 s (54 k-points) on 16 vCPUs (AMD EPYC).", "Our DFT code, r²SCAN single point with band energies, 4 runs (58 atoms): from 14 s (12 k-points, bands at 10 k-points) to 28 s (12 k-points, bands at 47 k-points) on 16 vCPUs (AMD EPYC), summing to 79 s.", "Our DFT code, HSE06 single point with band energies (58 atoms, 8 k-points, bands at 1 k-point): 2.4 min on 32 vCPUs (AMD EPYC).", "Our DFT code, r²SCAN DFPT Γ-point phonons, permittivity and Born charges with their ground state (58 atoms, 12 k-points, further k-points of its own for the field's response): 2.6 min on 16 vCPUs (AMD EPYC).", "pydefect, finite-size charge corrections, 40 runs: 2 to 7 s each on 4 vCPUs, summing to 2.1 min.", "Its runs, timed or not, include those on the perfect crystal, and any on an element, but not those behind its hull of competing phases."]}}